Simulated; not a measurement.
{"formula": "Cs2Sr2BiAs", "space_group": "P4mm", "property": "refractive index and optical absorption", "method": {"name": "r²SCAN with spin–orbit coupling, by independent particles, with the shift that would give HSE06's gap without the coupling, and without excitons, local fields or phonons", "program": "dft", "known_error": "In our tests it missed 15 measured gaps of compounds of Tl, Pb or Bi by 0.4 eV on average, mostly too low, and eight refractive indices were 4% too high."}, "notes": ["Each transition is smeared by 0.1 eV, which limits how well an onset is placed.", "The remaining notes are on the crystal's structure and ground state.", "Without spin–orbit coupling, the gap in r²SCAN+rVV10 of a compound of Pb, Bi or Po can be far wider than the real one, as it is in PbTe and Bi₂Te₃.", "With spin–orbit coupling a gap in r²SCAN+rVV10 is usually too narrow, so it needn't be nearer the real one than the gap without."], "caution": "Some of these results are doubtful; see the notes after them.", "values": {"refractive_index_at_long_wavelengths": 2.53, "electronic_permittivity": 6.42, "refractive_index_at_589_nm": 3.17, "refractive_index_at_589_nm_by_polarisation": {"across c": 3.1, "along c": 3.31}, "birefringence_at_long_wavelengths": 0.031, "birefringence_at_589_nm": 0.2, "abbe_number": null, "onset_of_direct_absorption_at_1_per_μm_eV": 1.61, "onset_above_band_gap_eV": 0.45, "onset_of_direct_absorption_at_10_per_μm_eV": 2.21, "direct_absorption_at_589_nm_per_μm": 8.1, "efficiency_of_an_ideal_solar_cell_0.5_μm_thick_by_direct_absorption_percent": 23.7}, "structure": {"cell": {"a": 5.572, "c": 8.637}, "sites": [["Cs", "1a", 0, 0, 0], ["Cs", "1b", 0.5, 0.5, 0.2515], ["Sr", "2c", 0.5, 0, 0.6469], ["Bi", "1a", 0, 0, 0.4314], ["As", "1b", 0.5, 0.5, 0.8159]], "relaxed_in": "r²SCAN+rVV10", "starting_structure": "a calculated one from the Open Quantum Materials Database"}, "ground_state": {"method": "r²SCAN+rVV10", "program": "dft", "energy_above_hull_meV_per_atom": 19, "magnetic_order": "none"}, "notes_on_the_results": {"notes": ["Every transition is moved up by 0.12 eV, which without the coupling would make the least direct gap 1.54 eV, as in HSE06. The coupling narrows r²SCAN's least direct gap by 0.37 eV, to 1.05 eV, which the shift makes 1.17 eV. It narrows r²SCAN's band gap by 0.37 eV, and the same change turns the 1.53 eV in HSE06 into 1.16 eV.", "Direct absorption that is under 1 per μm, but can still matter in a thick piece, begins at the least direct gap of 1.17 eV.", "Some polarisation reaches 1 per μm at 1.53 eV, and at 1.74 eV all of them do, a spread of 0.21 eV. By axis, it is first reached at 1.53 eV across c and 1.74 eV along c.", "Up to 8 eV, the mean ε₂, smoothed by 0.1 eV, has a peak of 9.3 at 3.2 eV.", "Light of 589 nm lies above the direct gap, so the index there is the real part of a complex one, which we haven't tested and which can change fast with the wavelength. The mean index rises by 0.1562 from 656 to 486 nm, for an Abbe number of 13.9, which doesn't count, since the crystal absorbs at or near those wavelengths.", "Sunlight (AM1.5G) offers 41.9 mA/cm² above the band gap of 1.16 eV, of which a film 500 nm thick on a mirror, with no reflection at its front, absorbs 30.0. With only the radiative loss of a perfect absorber with that gap, a film's efficiency would be 23.7%.", "Without the coupling, by the same functional and shift, absorption would reach 1 per μm at 1.96 eV, which is 0.43 eV above its band gap of 1.53 eV; the spread between polarisations would be 0.18 eV; at 589 nm the absorption would be 3.5 per μm and the index 3.19; a film's efficiency would be 21.3%."]}, "run_times": {"this_property": ["r²SCAN single point, 2 runs (6 atoms): 4 s (36 k-points) and 12 s (150 k-points) on 4 vCPUs.", "r²SCAN single point with band energies, 2 runs (6 atoms, 36 k-points): 8 s (bands at 43 k-points) and 8 s (bands at 6 k-points) on 4 vCPUs.", "HSE06 single point (6 atoms, 64 k-points): 9 s on 16 vCPUs (AMD EPYC).", "r²SCAN+SOC single point with band energies (6 atoms, 36 k-points, with a search for the band edges over many further k-points): 9 s on 16 vCPUs (Intel Xeon).", "r²SCAN+SOC single point with independent-particle optics (6 atoms, 75 k-points, 9,375-point k-mesh for the optics, 178 bands): 15 min on 16 vCPUs (Intel Xeon).", "r²SCAN single point with independent-particle optics (6 atoms, 75 k-points, 9,375-point k-mesh for the optics, 89 bands): 59 s on 16 vCPUs (AMD EPYC).", "r²SCAN single point with independent-particle optics (6 atoms, 64 k-points, 89 bands, k·p interpolation between the k-points): 32 s on 4 vCPUs (AMD EPYC).", "Together these used 4.5 vCPU-hours."]}}